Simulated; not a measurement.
{"formula": "Cu3Zn", "space_group": "Imm2", "property": "electric field gradients and quadrupole couplings", "method": {"name": "r²SCAN", "program": "dft", "known_error": "In our tests on 74 crystals, 83 quadrupole couplings of various elements lay typically 10% from the measured ones, and within 25% four times in five, though small ones can be far off."}, "notes": ["The gradients are for atoms at rest. Vzz is the tensor's principal value of largest size. A coupling is the size of eQVzz/h, for the isotope's tabulated quadrupole moment Q (Stone, IAEA, INDC(NDS)-0833, 2021). A site's number counts its element's sites in the structure's order."], "caution": "Some of these results are doubtful; see the notes after them.", "structure": {"cell": {"a": 2.587, "b": 8.368, "c": 4.4}, "sites": [["Cu", "2a", 0, 0, 0], ["Cu", "4d", 0, 0.2507, 0.3391], ["Zn", "2b", 0, 0.5, 0.9983]], "relaxed_in": "r²SCAN", "starting_structure": "a calculated one from the Alexandria database"}, "values": {"sites": {"Cu1": {"Vzz_1e21_V_per_m2": 1.7, "asymmetry": 0.54, "Vzz_axis": "along c", "isotope": "63Cu", "quadrupole_coupling_size_MHz": 9.03, "highest_NQR_line_MHz": 4.73}, "Cu2": {"Vzz_1e21_V_per_m2": 1.54, "asymmetry": 0.46, "Vzz_axis": "towards a neighbouring Zn", "isotope": "63Cu", "quadrupole_coupling_size_MHz": 8.19, "highest_NQR_line_MHz": 4.24}, "Zn": {"Vzz_1e21_V_per_m2": 1.03, "asymmetry": 0.67, "isotope": "67Zn", "quadrupole_coupling_size_MHz": 3.04, "highest_NQR_line_MHz": 0.85}}}, "ground_state": {"method": "r²SCAN", "program": "dft", "energy_above_hull_meV_per_atom": 15, "magnetic_order": "none"}, "notes_on_the_results": {"notes": ["By Löwdin's projections, Cu1's d orbitals hold 9.81 electrons, and dxy + dx²−y² − (dxz + dyz)/2 − dz² is +0.01, with z along the axis of Vzz; Cu2's d orbitals hold 9.81 electrons, and dxy + dx²−y² − (dxz + dyz)/2 − dz² is 0.00, with z along the axis of Vzz. These counts move charge from anions to cations, so they compare only between sites with like neighbours, and to about 0.03 electron. A positive imbalance makes Vzz more positive, but uneven p orbitals, which aren't counted, often outweigh it.", "At Zn, a coarser mesh of k-points may change the gradient by up to a quarter, or by 0.04 × 10²¹ V/m² where it is small.", "The remaining notes are on the crystal's structure and ground state.", "The crystal lies 15 meV per atom above another structure of this formula, one built by analogy with a form of Au₃Zn, in space group I4/mmm."]}, "run_times": {"this_property": ["r²SCAN single point with electric field gradients, 2 runs (4 atoms): 27 s (8,640 k-points) and 1.8 min (21,952 k-points) on 16 vCPUs.", "r²SCAN single point (4 atoms, 5,184 k-points): 91 s on 4 vCPUs (Intel Xeon).", "Together these used 41 vCPU-minutes."]}}